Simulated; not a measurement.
{"step": "BHOC(CH3)(CHC(CH3)(O))* → BOC(CH3)(CHC(CH3)(O))* + H*", "face": "Ir(211)", "about": "Part of a network of reactions for the thermal atomic layer deposition of Ir on itself. The slab was cut from the crystal at rev-vdW-DF2's lattice (a = 3.859 Å), and is 8.5 Å thick, with its lowest 50% of atoms held. It has (111) terraces three atoms wide, between (100) steps. In rev-vdW-DF2's tests of this slab with Cl, CO and an adatom, a finer k-mesh than the energies' moved an energy of adsorption by up to 0.008 eV (0.4%), a wider cell (where the site was the same) by 0.009 eV (0.5%), and more held layers by 0.02 eV (1.2%), where the percentages are of those energies' mean size.", "method": "Plane-wave PAW DFT in our DFT code. rev-vdW-DF2 made the structures and vibrations, from starts that learned potentials proposed, and r²SCAN+rVV10, optB88-vdW and RPBE are single points on those structures. optB88-vdW is close kin to rev-vdW-DF2, so their agreement shows little, and RPBE has no dispersion, so it binds large fragments too weakly. A star marks what is adsorbed. Each fragment is alone in its cell on a clean face, where a film that grows is crowded and rough. Energies are electronic, with no zero-point energy unless they say so. The slab is Ir72, with its lowest 36 atoms held, in a cell of 1.09 nm² by 27.5 Å, with a dipole correction. Its k-mesh is 2×2 shifted for structures and 3×3 shifted for energies, which are extrapolated from a Gaussian smearing of 0.2 eV. Each energy had a search for lower electronic states. rev-vdW-DF2's also tested for a magnet, and the other methods have spin only where it found one. Wavenumbers are with the slab held still, so by the reduced mass the stretch of a bond to one of its atoms is too low, by up to about half where that atom is much the lighter. Reactants and products are each at their lowest found, and apart, from runs that aren't among those timed here. Atoms count as bonded within 1.22 times the sum of their covalent radii plus 0.1 Å, and hollows of different stacking aren't told apart.", "search": "The learned potential PET-MAD began 18 scans and 40 guesses with the bonds half made, and refined the lowest, which it also tried at 24 other places. Another learned potential climbed from 32 copies of the lowest tops. DFT tried 3 of the lowest paths, and a lower one may exist. Moves between sites and conformers are taken to be faster than the step. One calculator jumped between all these structures, which is the likely cause of any warning on its trajectory's energy.", "known_errors": ["Against 15 barriers of small molecules on Ru, Rh, Ir and NiAl, derived from measurements (three are those of functionals that match molecular beams, one of them RPBE), the mean absolute error was 0.41 eV (46% of the mean size) in rev-vdW-DF2, 0.50 (55%) in r²SCAN+rVV10, 0.35 (39%) in optB88-vdW and 0.16 (18%) in RPBE. On average rev-vdW-DF2 put the 7 from the gas 0.56 eV (77%) too low, the 5 splittings on the surface 0.29 eV (31%) too low and the 3 recombinations 0.28 eV (22%) too high. In rev-vdW-DF2, 29 differences between them of over 0.2 eV (0.87 on average) were 58% off, and 86% had the right sign. So rev-vdW-DF2 missed our pass mark (0.2 eV and 25%, with differences under 50% off and 85% right in sign). RPBE met it. Trends between faces are barely tested. No measured case had a halogen, a precursor or a large ligand, or was on Mo or a silicide.", "A random 162 steps were searched again on PET-MAD alone, about three times as hard and from another seed. In rev-vdW-DF2 its top was over 0.1 eV lower (about 14% of a typical barrier) in 24, and that much higher in 11. Only 10 of the lower ones were converged saddles that lead to the products, and those were at most 0.5 eV lower.", "As a test of the program alone, VASP made r²SCAN+rVV10 single points on the same structures for 1099 steps of smaller fragments without spin. Its barriers differed from our DFT code's by a mean 0.004 eV (0.6% of their mean size), and by at most 0.03."], "outcome": "The top is a saddle that was converged on DFT's forces, with a negative curvature along its mode. DFT relaxations from its two sides gave the structures before and after it. Those could stop at 0.05 eV/Å, so either may be a shelf and no true minimum.", "top_above_the_reactants_eV": {"rev-vdW-DF2": 0.35, "r²SCAN+rVV10": 0.31, "optB88-vdW": 0.38, "RPBE": 0.31, "range": "0.07 eV, 21% of their mean size (0.07 eV without RPBE)"}, "reaction_energy_eV": {"rev-vdW-DF2": -1.02, "r²SCAN+rVV10": -1.22, "optB88-vdW": -0.81, "RPBE": -1.03, "range": "0.41 eV, 40% of their mean size (0.41 eV without RPBE)", "signs": "agree"}, "rates": {"about": "By transition-state theory, at kT/h over the highest in free energy of the top and the two sides, with no tunnelling, diffusion or count of equivalent paths. Where two fragments meet, a constant is per site, and is to be multiplied by both coverages. The adsorbate's atoms vibrate harmonically on a rigid slab, with imaginary modes and those under 50 cm⁻¹ raised to that, which understates the entropy of what is loosely bound.", "°C": [200, 300, 400], "forward": {"rev-vdW-DF2_zero_point_change_to_the_top_eV": -0.07, "rev-vdW-DF2_prefactor_over_the_top_at_300_°C_per_s": "1.0e+13", "log10_rate_constant_per_s": {"rev-vdW-DF2": [10.0, 10.6, 11.0], "r²SCAN+rVV10": [10.4, 10.9, 11.3], "optB88-vdW": [9.6, 10.3, 10.7], "RPBE": [10.4, 10.9, 11.3], "range": [0.8, 0.6, 0.6], "range_without_RPBE": [0.8, 0.6, 0.6]}}, "backward": {"rev-vdW-DF2_zero_point_change_to_the_top_eV": 0.01, "rev-vdW-DF2_prefactor_over_the_top_at_300_°C_per_s": "2.3e+13", "log10_rate_constant_per_s": {"rev-vdW-DF2": [-1.4, 1.3, 3.1], "r²SCAN+rVV10": [-3.1, -0.2, 1.9], "optB88-vdW": [0.5, 2.8, 4.4], "RPBE": [-1.1, 1.5, 3.3], "range": [3.6, 3.0, 2.5], "range_without_RPBE": [3.6, 3.0, 2.5]}}}, "in_rev-vdW-DF2": {"apart": {"BHOC(CH3)(CHC(CH3)(O))*": "B to 1 Ir; C to 1 Ir (×2); O to 1 Ir", "BOC(CH3)(CHC(CH3)(O))*": "B to 4 Ir; C to 1 Ir (×2); O to 1 Ir", "H*": "H to 2 Ir"}, "along_the_path": {"before": {"eV_against_the_top_on_the_structures_mesh": -0.34, "parting_B1–H2_Å": 1.21, "bonded": "B to 1 Ir; C to 1 Ir (×2); O to 1 Ir"}, "top": {"eV_against_the_top_on_the_structures_mesh": 0.0, "parting_B1–H2_Å": 1.26, "bonded": "B to 1 Ir; C to 1 Ir (×2); O to 1 Ir"}, "after": {"eV_against_the_top_on_the_structures_mesh": -1.24, "parting_B1–H2_Å": 2.98, "bonded": "B to 4 Ir; H to 2 Ir; C to 1 Ir (×2); O to 1 Ir"}}, "at_the_top": {"bonds_to_the_slab_Å": {"B1–Ir(s)": [1.94], "C4–Ir(s)": [2.13], "C9–Ir(s)": [2.17], "O16–Ir(s)": [2.08]}, "own_bonds_Å": {"B1–H2": 1.26, "B1–O3": 1.34, "O3–C4": 1.44, "C4–C5": 1.5, "C4–C9": 1.47, "C9–C11": 1.45, "C11–C12": 1.5, "C11–O16": 1.27}, "bader_charge_e": 0.09, "bader_charges_e": {"B1": 1.52, "O3": -1.31, "C4": 0.37, "C5": 0.04, "C9": -0.11, "C11": 0.81, "C12": 0.01, "O16": -1.07}, "work_function_eV": {"clean": 5.53, "with_it": 4.42}, "d_band_centre_of_the_bonded_atoms_when_clean_eV": -1.9, "largest_move_of_a_slab_atom_Å": 0.15, "wavenumbers_cm-1": "501i 41 68 94 117 122 183 206 213 238 248 299 344 358 442 474 496 541 564 622 691 811 882 916 947 972 996 1007 1078 1192 1238 1305 1334 1351 1367 1398 1404 1418 1421 1492 2102 2918 2931 2981 3000 3044 3046 3061", "structure_Å": "B1 0.00 0.00 1.70; H2 -1.08 0.58 2.01; O3 1.08 -0.21 2.47; C4 1.87 -1.32 2.00; C5 3.31 -1.06 2.31; H6 3.42 -0.88 3.39; H7 3.96 -1.89 2.00; H8 3.64 -0.15 1.78; C9 1.18 -2.60 2.24; H10 0.19 -2.51 2.71; C11 1.90 -3.79 2.63; C12 1.37 -4.63 3.75; H13 2.11 -5.38 4.05; H14 0.47 -5.16 3.38; H15 1.06 -4.02 4.60; O16 2.96 -4.18 2.06; Ir(s) -0.96 -0.34 0.05; Ir(s) 1.17 -2.07 0.13; Ir(s) 3.28 -3.84 0.03"}}, "run_times": ["a search for a fragment's poses with the learned potential PET-MAD (88 atoms): 1,407 s on 16 vCPUs (Intel Xeon).", "a search for a step's saddles with the learned potential PET-MAD (88 atoms): 1,293 s on 16 vCPUs (Intel Xeon).", "rev-vdW-DF2 search for a saddle and its ends in our DFT code, with the learned potential PET-MAD choosing the steps (88 atoms): 2,035 s on 16 vCPUs (Intel Xeon).", "rev-vdW-DF2 relaxation of a slab in our DFT code (72 atoms): 37 s on 16 vCPUs (AMD EPYC).", "rev-vdW-DF2 single point on a slab in our DFT code, with a search for lower electronic states, 3 runs (72 to 88 atoms): 43 to 851 s each on 16 vCPUs (AMD EPYC, Intel Xeon).", "r²SCAN+rVV10 single point on a slab in our DFT code, with a search for lower electronic states, 2 runs (72 to 88 atoms): 302 to 675 s each on 16 vCPUs (AMD EPYC, Intel Xeon).", "optB88-vdW single point on a slab in our DFT code, with a search for lower electronic states, 2 runs (72 to 88 atoms): 76 to 99 s each on 16 vCPUs (AMD EPYC, Intel Xeon).", "RPBE single point on a slab in our DFT code, with a search for lower electronic states, 2 runs (72 to 88 atoms): 51 to 53 s each on 16 vCPUs (AMD EPYC).", "searches for saddles and their ends with a learned potential, and not DFT (88 atoms): 37 s on one shared H100.", "rev-vdW-DF2 force constants of an adsorbate by finite differences in our DFT code, 3 runs (88 atoms): 536 to 4,813 s each on 16 vCPUs (AMD EPYC, Intel Xeon)."]}